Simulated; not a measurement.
{"formula": "Hf2ZrIr3", "space_group": "Cmmm", "property": "plasma frequency and Fermi velocity", "method": {"name": "r²SCAN", "program": "The DFT code and BoltzTraP2 26.3.1", "known_error": "In our tests on 28 metals, its plasma frequencies missed the measured ones by 13% in the median and were mostly too high, most of all in the magnets Fe and FeSn, at 1.7 and 2.6 times the measured."}, "notes": ["BoltzTraP2 interpolated the bands from 336 irreducible k-points. The sums over the Fermi surface are at 300 K, without spin–orbit coupling. The plasma frequency is Drude's, unscreened. All electrons are taken to have one mean free path λ, which isn't calculated. Correlations that make electrons heavier are left out."], "values": {"plasma_frequency_eV": 5.64, "rms_fermi_velocity_1e5_m_per_s": 5.79, "resistivity_times_mean_free_path_1e-16_ohm_m2": 9.59, "lowest_plasma_frequency_eV": 5.06, "highest_plasma_frequency_eV": 6.42, "resistivity_times_mean_free_path_along_best_axis_1e-16_ohm_m2": 7.25, "resistivity_times_mean_free_path_along_worst_axis_1e-16_ohm_m2": 12.2}, "structure": {"cell": {"a": 4.727, "b": 14.532, "c": 3.067}, "sites": [["Hf", "4i", 0, 0.3362, 0], ["Zr", "2a", 0, 0, 0], ["Ir", "2c", 0.5, 0, 0.5], ["Ir", "4j", 0, 0.1769, 0.5]], "relaxed_in": "r²SCAN", "starting_structure": "a calculated one from the Alexandria database"}, "ground_state": {"method": "r²SCAN", "program": "dft", "energy_above_hull_meV_per_atom": 110, "magnetic_order": "none"}, "notes_on_the_results": {"notes": ["The plasma frequency is 6.42 eV along a, 5.34 along b and 5.06 along c, with a root mean square of 5.64. On their own k-mesh, these sums have 0.64 states per eV and atom at the Fermi level.", "The resistivity times λ is 7.25 × 10⁻¹⁶ Ω m² along a, 10.7 along b and 12.2 along c, with a harmonic mean of 9.59."]}, "run_times": {"this_property": ["r²SCAN single point with band energies (6 atoms, 432 k-points, bands at 140 k-points): 43 s on 4 vCPUs (Intel Xeon).", "r²SCAN single point with band energies, 2 runs (6 atoms, 432 k-points): 13 s (bands at 336 k-points) and 15 s (bands at 320 k-points) on 16 vCPUs (Intel Xeon).", "BoltzTraP2, band interpolation and Boltzmann transport, 2 runs (6 atoms, 8 bands): 12 s (140 irreducible k-points) and 18 s (336 irreducible k-points) on 4 vCPUs (Intel Xeon).", "Together these used 12 vCPU-minutes."]}}